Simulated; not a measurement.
{"formula": "GeNb2O6", "space_group": "C2/c", "property": "refractive index and optical absorption", "method": {"name": "r²SCAN by independent particles, moved to HSE06's gap, without excitons, local fields, phonons or spin–orbit coupling", "program": "dft", "known_error": "In our tests on 54 crystals with direct gaps over 1.2 eV, it missed the refractive index measured below the gap by 3% on average, while Abbe numbers were about a quarter too high, and absorption near the edge was often only half the measured."}, "notes": ["The onsets share the error of HSE06's gap. In our tests on 25 oxides of early transition metals to which it gave 2 to 4 eV, HSE06 missed the measured gap, mostly an edge of absorption, by 0.4 eV on average, and was usually too wide.", "Coordinates of k are in the reciprocal axes of the conventional cell.", "The remaining notes are on the crystal's structure and ground state.", "The gap in r²SCAN is typically 20 to 30% too narrow, by our tests."], "caution": "The crystal's structure or ground state is in some doubt; see the notes after the results.", "values": {"refractive_index_at_long_wavelengths": 2.39, "electronic_permittivity": 5.71, "refractive_index_at_589_nm": 2.55, "refractive_index_at_589_nm_by_polarisation": {"at 31° from c": 2.43, "along b": 2.48, "at 31° from a": 2.72}, "birefringence_at_long_wavelengths": 0.194, "birefringence_at_589_nm": 0.294, "abbe_number": 8.9, "onset_of_direct_absorption_at_1_per_μm_eV": 2.8, "onset_above_band_gap_eV": 0.07, "onset_of_direct_absorption_at_10_per_μm_eV": 3.0, "direct_absorption_at_589_nm_per_μm": 0, "efficiency_of_an_ideal_solar_cell_0.5_μm_thick_by_direct_absorption_percent": 6.8}, "structure": {"cell": {"a": 16.8, "b": 4.887, "c": 5.552, "beta": 90.51}, "sites": [["Ge", "4e", 0, 0.1832, 0.25], ["Nb", "8f", 0.1682, 0.2432, 0.6785], ["O", "8f", 0.0685, 0.0801, 0.6006], ["O", "8f", 0.142, 0.4567, 0.9356], ["O", "8f", 0.2183, 0.0633, 0.3496]], "relaxed_in": "r²SCAN", "starting_structure": "a calculated one from the Open Quantum Materials Database"}, "ground_state": {"method": "r²SCAN", "program": "dft", "energy_above_hull_meV_per_atom": 23, "magnetic_order": "none"}, "notes_on_the_results": {"notes": ["Every transition is moved up by 0.64 eV, which makes the least direct gap 2.80 eV, as in HSE06. The band gap in HSE06 is 2.73 eV, and without phonons nothing is absorbed between the two.", "The transition across r²SCAN's least direct gap, at a point near k = (0.96, 0.24, 0.09), is weak: its Kane energy 2|p|²/m is 0.51 eV, as a mean over polarisations. The first transition at that point whose mean Kane energy is 1 eV or more lies 2.37 eV higher.", "Some polarisation reaches 1 per μm at 2.80 eV, and at 3.02 eV all of them do, a spread of 0.21 eV. The first polarisation lies at 11° from a and the last at 13° from c, 88° apart.", "Up to 10 eV, the mean ε₂, smoothed, has peaks of 2.5 at 3.2 eV, 7.4 at 5.5 eV, 7.7 at 6.6 eV and 5.5 at 9.0 eV.", "Sunlight (AM1.5G) offers 3.7 mA/cm² above the band gap of 2.73 eV, of which a film 500 nm thick on a mirror, with no reflection at its front, absorbs 3.0 by direct transitions. With only the radiative loss of a perfect absorber with that gap, a film's efficiency would be 6.8%.", "The remaining notes are on the crystal's structure and ground state.", "Another structure of this formula, one built by analogy with a form of SnNb₂O₆, in space group Cc, lies 6 meV per atom below the crystal."]}, "run_times": {"this_property": ["HSE06 single point with band energies (18 atoms, 36 k-points, bands at 3 k-points): 25 s on 16 vCPUs (AMD EPYC).", "r²SCAN single point with independent-particle optics, 2 runs (18 atoms, 72 k-points): 17 s (1 k-point for the optics, 46 empty bands) and 14 min (71 empty bands) on 4 vCPUs (AMD EPYC).", "Together these used 65 vCPU-minutes."]}}